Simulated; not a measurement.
{"series": "Wet etching of Si(CH₂SiH₃)₂F–CH₂SiH₃, with 3 further water molecules", "what_changes": "the etchant", "about": "These values are gathered from the members' own records, and the series may have further members that aren't given here. A pair of members is compared in the methods that have both. The methods disagree on it if two put it in opposite orders, each by more than any stated margin, and it's otherwise too close to tell if one is within that margin. Signs are counted likewise. A percentage is null where the mean size is within the margin. Agreement between methods doesn't show that they're right.", "quantities": [{"quantity": "the free-energy barrier at 25 °C, in kJ/mol, as the largest rise from the separate reactants, their complex or an intermediate", "methods_and_checks": ["Each cluster is a free molecule, whose name gives the bond that breaks after a dash, or as atoms 1 and 2 of its SMILES, and one step's rate isn't a film's etch rate. The functionals' values are def2-TZVPD single points by PySCF 2.15.1, in SMD water unless another continuum is named, on B3LYP-D4's structures, which a learned potential proposed, and with B3LYP-D4's vibrations. Any CCSD(T) is Psi4 1.11's DLPNO, with MP2's correction to the basis limit and ωB97M-V's solvation. The separate reactants are the cluster alone, and the etchant with its waters, each at 1 mol/L but for water, which is pure. Every method's barrier is along the path whose top is the lowest found by ωB97M-V, though it may start from a minimum beside that path, and every method's highest free energy is on that same path, which needn't be the lowest by the other methods. These calculations missed their check against measurements. ωB97M-V's barriers are 13 kJ/mol (17%) off on average for molecules in water, and order 49 of 53 clearly different pairs rightly, but its differences are about as far off as the measured ones are large. Against films' etch rates it's 27 kJ/mol (30%) off for Si, Ge and their compounds, and 44 (54%) too low for metals' oxides. It orders only 24 of 35 clear pairs of films rightly, and wrongly makes nitride faster than silica in dilute HF, and Ge slower than Si in H₂O₂.", {"for": ["OH⁻", "H₃O⁺ (hydrolysis)"], "about": "Water's own path also runs in such a bath, so a barrier above water's doesn't mean that this etchant slows the step."}, {"for": ["H₃O⁺ (hydrolysis)"], "about": "H₃O⁺ has to stay beside the bond, and one of its own few waters attacks, so its barrier is probably higher than in a bath. "}], "members": [{"member": "water", "note": "Associative.", "ωB97M-V": 181.5, "PBE0-D3(BJ)": 177.3, "r²SCAN-D4": 169.5, "LC-ωPBE-D3(BJ)": 190.9, "ωB97M-V in C-PCM": 191.0}, {"member": "OH⁻", "note": "Associative.", "ωB97M-V": 102.5, "PBE0-D3(BJ)": 108.6, "r²SCAN-D4": 102.4, "LC-ωPBE-D3(BJ)": 119.8, "ωB97M-V in C-PCM": 94.7}, {"member": "H₃O⁺ (hydrolysis)", "note": "Direct.", "PBE0-D3(BJ)": 167.5, "r²SCAN-D4": 162.3, "LC-ωPBE-D3(BJ)": 171.1, "ωB97M-V in C-PCM": 175.1}, {"member": "HF", "note": "Associative.", "ωB97M-V": 164.6, "PBE0-D3(BJ)": 164.2, "r²SCAN-D4": 150.9, "LC-ωPBE-D3(BJ)": 174.3, "ωB97M-V in C-PCM": 171.9}, {"member": "F⁻", "note": "Associative.", "ωB97M-V": 157.8, "PBE0-D3(BJ)": 162.3, "r²SCAN-D4": 150.6, "LC-ωPBE-D3(BJ)": 178.8, "ωB97M-V in C-PCM": 153.6}, {"member": "HF₂⁻", "note": "Direct.", "ωB97M-V": 163.5, "r²SCAN-D4": 152.2, "LC-ωPBE-D3(BJ)": 174.4, "ωB97M-V in C-PCM": 170.2}]}, {"quantity": "the path's highest free energy above the separate reactants at 25 °C, in kJ/mol", "methods_and_checks": ["Each cluster is a free molecule, whose name gives the bond that breaks after a dash, or as atoms 1 and 2 of its SMILES, and one step's rate isn't a film's etch rate. The functionals' values are def2-TZVPD single points by PySCF 2.15.1, in SMD water unless another continuum is named, on B3LYP-D4's structures, which a learned potential proposed, and with B3LYP-D4's vibrations. Any CCSD(T) is Psi4 1.11's DLPNO, with MP2's correction to the basis limit and ωB97M-V's solvation. The separate reactants are the cluster alone, and the etchant with its waters, each at 1 mol/L but for water, which is pure. Every method's barrier is along the path whose top is the lowest found by ωB97M-V, though it may start from a minimum beside that path, and every method's highest free energy is on that same path, which needn't be the lowest by the other methods. These calculations missed their check against measurements. ωB97M-V's barriers are 13 kJ/mol (17%) off on average for molecules in water, and order 49 of 53 clearly different pairs rightly, but its differences are about as far off as the measured ones are large. Against films' etch rates it's 27 kJ/mol (30%) off for Si, Ge and their compounds, and 44 (54%) too low for metals' oxides. It orders only 24 of 35 clear pairs of films rightly, and wrongly makes nitride faster than silica in dilute HF, and Ge slower than Si in H₂O₂.", {"for": ["OH⁻", "H₃O⁺ (hydrolysis)"], "about": "Water's own path also runs in such a bath, so a barrier above water's doesn't mean that this etchant slows the step."}, {"for": ["H₃O⁺ (hydrolysis)"], "about": "H₃O⁺ has to stay beside the bond, and one of its own few waters attacks, so its barrier is probably higher than in a bath. "}], "members": [{"member": "water", "ωB97M-V": 181.5, "PBE0-D3(BJ)": 177.3, "r²SCAN-D4": 169.5, "LC-ωPBE-D3(BJ)": 190.9, "ωB97M-V in C-PCM": 191.0}, {"member": "OH⁻", "ωB97M-V": 102.5, "PBE0-D3(BJ)": 108.6, "r²SCAN-D4": 102.4, "LC-ωPBE-D3(BJ)": 119.8, "ωB97M-V in C-PCM": 94.7}, {"member": "H₃O⁺ (hydrolysis)", "PBE0-D3(BJ)": 167.5, "r²SCAN-D4": 162.3, "LC-ωPBE-D3(BJ)": 171.1, "ωB97M-V in C-PCM": 175.1}, {"member": "HF", "ωB97M-V": 164.6, "PBE0-D3(BJ)": 164.2, "r²SCAN-D4": 150.9, "LC-ωPBE-D3(BJ)": 174.3, "ωB97M-V in C-PCM": 171.9}, {"member": "F⁻", "ωB97M-V": 157.8, "PBE0-D3(BJ)": 162.3, "r²SCAN-D4": 150.6, "LC-ωPBE-D3(BJ)": 178.8, "ωB97M-V in C-PCM": 153.6}, {"member": "HF₂⁻", "ωB97M-V": 163.5, "r²SCAN-D4": 152.2, "LC-ωPBE-D3(BJ)": 174.4, "ωB97M-V in C-PCM": 170.2}]}, {"quantity": "the free energy of the whole reaction with the neutral reagent, between separate molecules with no explicit water at 25 °C, in kJ/mol", "methods_and_checks": ["Each cluster is a free molecule, whose name gives the bond that breaks after a dash, or as atoms 1 and 2 of its SMILES, and one step's rate isn't a film's etch rate. The functionals' values are def2-TZVPD single points by PySCF 2.15.1, in SMD water unless another continuum is named, on B3LYP-D4's structures, which a learned potential proposed, and with B3LYP-D4's vibrations. Any CCSD(T) is Psi4 1.11's DLPNO, with MP2's correction to the basis limit and ωB97M-V's solvation. The separate reactants are the cluster alone, and the etchant with its waters, each at 1 mol/L but for water, which is pure.", "Against eight measured equilibria, ωB97M-V's net reactions are 28 kJ/mol (109%) too favourable for the four in which HF replaces a borate's OH, and 6 (47%) off on average for the rest.", {"for": ["HF"], "about": "Against the NBS tables (Wagman et al., J. Phys. Chem. Ref. Data 11, Suppl. 2, 1982), ωB97M-V in SMD hydrates a lone HF 14 kJ/mol (43%) too weakly, and a water 4 kJ/mol (16%) too strongly, which by itself makes the side with HF too high."}], "members": [{"member": "water", "ωB97M-V": -97.0, "PBE0-D3(BJ)": -89.0, "r²SCAN-D4": -101.2, "LC-ωPBE-D3(BJ)": -87.9, "CCSD(T)": -96.1, "ωB97M-V in C-PCM": -104.1}, {"member": "HF", "ωB97M-V": -131.1, "PBE0-D3(BJ)": -121.5, "r²SCAN-D4": -137.6, "LC-ωPBE-D3(BJ)": -120.3, "CCSD(T)": -130.5, "ωB97M-V in C-PCM": -134.6}], "agreement": {"margin": 4.0, "all methods": {"on_each_member's_sign": {"agree": 2, "disagree": 0}, "on_each_pair's_order": {"agree": 1, "disagree": 0}}, "PBE0-D3(BJ) against ωB97M-V": {"on_each_member's_sign": {"agree": 2, "disagree": 0}, "on_each_pair's_order": {"agree": 1, "disagree": 0}, "mean_difference": 8.8, "mean_absolute_difference_as_percent_of_the_mean_size": 7.7, "mean_absolute_difference_in_changes_between_members_as_percent_of_their_mean_size": 4.7}, "r²SCAN-D4 against ωB97M-V": {"on_each_member's_sign": {"agree": 2, "disagree": 0}, "on_each_pair's_order": {"agree": 1, "disagree": 0}, "mean_difference": -5.35, "mean_absolute_difference_as_percent_of_the_mean_size": 4.7, "mean_absolute_difference_in_changes_between_members_as_percent_of_their_mean_size": 6.7}, "LC-ωPBE-D3(BJ) against ωB97M-V": {"on_each_member's_sign": {"agree": 2, "disagree": 0}, "on_each_pair's_order": {"agree": 1, "disagree": 0}, "mean_difference": 9.95, "mean_absolute_difference_as_percent_of_the_mean_size": 8.7, "mean_absolute_difference_in_changes_between_members_as_percent_of_their_mean_size": 5.0}, "CCSD(T) against ωB97M-V": {"on_each_member's_sign": {"agree": 2, "disagree": 0}, "on_each_pair's_order": {"agree": 1, "disagree": 0}, "mean_difference": 0.75, "mean_absolute_difference_as_percent_of_the_mean_size": 0.7, "mean_absolute_difference_in_changes_between_members_as_percent_of_their_mean_size": 0.9}, "ωB97M-V in C-PCM against ωB97M-V": {"on_each_member's_sign": {"agree": 2, "disagree": 0}, "on_each_pair's_order": {"agree": 1, "disagree": 0}, "mean_difference": -5.3, "mean_absolute_difference_as_percent_of_the_mean_size": 4.6, "mean_absolute_difference_in_changes_between_members_as_percent_of_their_mean_size": 10.6}}}]}